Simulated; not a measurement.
{"formula": "Ca6In5Ga", "space_group": "Cmmm", "property": "optical response and colour of a metal", "method": {"name": "r²SCAN", "program": "dft", "known_error": "In our tests on 21 metals, its reflectance near 633 nm missed the measured one by 4 percentage points in the median, but by 19 to 28 in copper, TiN and AuAl₂, and in an earlier test by 38 in VN."}, "notes": ["The spectrum is that of independent particles, without local fields or spin–orbit coupling. The free electrons' damping isn't calculated, but taken as 0.1 eV. The transitions between bands are smeared by 0.1 eV, and their lifetimes, which would smooth peaks and dips, are left out.", "A reflectance is a flat surface's at normal incidence, and the colour is that of its mirror reflection in daylight. They and ε are means over polarisations. The film is free-standing and has that mean ε, and the sunlight is AM1.5G. The sphere is far smaller than the wavelength, and a value for a range is a mean over photon energy. The dip is the lowest clear local minimum from 390 to 750 nm, and its place is only rough.", "The lowest plasmon is taken as the first energy at which ε₁ rises through zero with an ε₂ under 2, or under 5 if that zero is sharp. The strongest peak of energy loss can lie far higher. Over 8 eV ε₁ often grazes zero, so the plasmon can be many eV wide, and another zero could have counted. Its energy hasn't been tested against measurement."], "structure": {"cell": {"a": 5.382, "b": 16.154, "c": 7.618}, "sites": [["Ca", "4k", 0, 0, 0.2582], ["Ca", "8n", 0, 0.3373, 0.2531], ["In", "2b", 0.5, 0, 0], ["In", "4i", 0, 0.1683, 0], ["In", "4j", 0, 0.1702, 0.5], ["Ga", "2c", 0.5, 0, 0.5]], "relaxed_in": "r²SCAN", "starting_structure": "a calculated one from the Alexandria database"}, "values": {"unscreened_plasma_energy_of_free_electrons_eV": 5.98, "least_unscreened_plasma_energy_over_polarisations_eV": 5.8, "polarisation_of_plasmon_and_onset": "none, as they are those of the mean ε", "lowest_plasmon_eV": 10.76, "interband_onset_eV": null, "reflectance_percent": {"450 nm": 57, "550 nm": 58, "633 nm": 70, "650 nm": 70}, "permittivity_at_633_nm": {"ε1": -11, "ε2": 11}, "dip_in_reflectance": {"wavelength_nm": 500, "reflectance_percent": 48}, "interband_ε2": {"0.5 eV": 6.5, "0.75 eV": 9.6, "1 eV": 12, "1.25 eV": 16, "1.5 eV": 20, "2 eV": 10, "3 eV": 8.4, "5 eV": 5.2}, "plasmonic_quality_−ε1/ε2_at_633_nm": 1.0, "colour_CIELAB": {"L*": 81, "a*": 10, "b*": 4, "C*": 10}, "sunlight_absorbed_by_an_opaque_piece_percent": 32, "daylight_through_a_10_nm_film_percent": 40, "width_of_hyperbolic_range_eV": 0.0, "absorption_of_a_small_sphere_in_water_um2_per_um3": {"400 to 700 nm": 24, "700 to 1350 nm": 5.9}, "mean_interband_ε2_from_800_to_2500_nm": 13}, "ground_state": {"method": "r²SCAN", "program": "dft", "energy_above_hull_meV_per_atom": 21, "magnetic_order": "none"}, "notes_on_the_results": {"notes": ["The free electrons' plasma energy is 5.98 eV (6.1 along a, 6.1 along b and 5.8 along c). With the transitions between bands, the lowest plasmon lies at 10.76 eV, where the mean ε₁ rises through zero and ε₂, with the free electrons' part, is 0.36.", "Up to 8 eV, the mean ε₂ of the transitions between bands has local peaks of 21 at 1.4 eV, 12 at 2.6 eV, 5.2 at 5.0 eV and 2.5 at 7.5 eV. It is already over 1 at 0.3 eV, the lowest energy that is looked at, so no onset is given. A clear window, in which it stays under 1 just above the plasmon, is looked for only where the plasmon lies under 5 eV.", "Between 0.5 and 5 eV, a small sphere of it in water absorbs with its most prominent peak at 4.21 eV, where its cross-section for each volume is 103 μm² per μm³ and ε is −2.4 + 4.0i. The sphere's plasmon needs ε₁ near −3.5 and a small ε₂."]}, "run_times": {"this_property": ["r²SCAN single point with independent-particle optics (12 atoms, 200 k-points, 100-point k-mesh for the optics, 193 bands, k·p interpolation between the k-points): 3.0 min on 4 vCPUs (AMD EPYC)."]}}